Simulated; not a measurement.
{"formula": "Ge3N4", "space_group": "Fd-3m", "property": "the elastic constants, and the bulk, shear and Young's moduli", "method": {"name": "small strains, starting from the crystal as relaxed in vdW-DF2", "program": "VASP 6.6.1", "run_in": "vdW-DF2", "as_run": ["VASP strained the relaxed crystal, in vdW-DF2."], "in_general": "The cell is strained slightly along each independent direction, its atoms are relaxed, and the elastic constants are read from the stresses, in the ground state's own method and magnetic order. The moduli are Hill's means for a dense polycrystal at 0 K. They say how a perfect crystal gives at first, and nothing of when it yields or breaks. Our DFT code, VASP or ABINIT gives the forces and stresses, and our own scripts fit the constants to them. Outside our DFT code they also relax the atoms, and they correct VASP's stress for its cutoff."}, "notes": ["VASP strained the relaxed crystal, in vdW-DF2."], "structure": {"origin_choice": 2, "cell": {"a": 8.511}, "sites": [["Ge", "8a", 0.125, 0.125, 0.125], ["Ge", "16d", 0.5, 0.5, 0.5], ["N", "32e", 0.2587, 0.2587, 0.2587]], "relaxed_in": "vdW-DF2", "starting_structure": "a calculated one from the Materials Project"}, "values": {"bulk_modulus_in_GPa": 165, "shear_modulus_in_GPa": 135, "Young's_modulus_in_GPa": 319}, "notes_on_the_results": {"notes": ["Elastic constants in GPa (atoms relaxed under strains of about 1%): C₁₁ = 277, C₁₂ = 109, C₄₄ = 186.", "A polycrystal, by Hill's mean: bulk modulus 165 GPa, shear modulus 135 GPa, Young's modulus 319 GPa, Poisson's ratio 0.18."]}, "run_times": {"this_calculation": ["The learned potential PET-OMat, finite-difference Hessian to precondition DFT's relaxation, 2 runs (14 atoms): 9 to 11 s each on 4 vCPUs (AMD EPYC).", "VASP, vdW-DF2 relaxation in a fixed cell for the elastic constants, 2 runs (14 atoms, 7×7×7 k-mesh, 3 steps): 5.9 to 6.0 min each on 16 vCPUs.", "Together these used 3.2 vCPU-hours."]}}